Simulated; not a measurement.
{"formula": "La2MgZnS5", "space_group": "Cmc2_1", "property": "band gap", "method": {"name": "HSE06, without phonons or spin–orbit coupling, but for the values that name the coupling", "program": "dft", "known_error": "In our tests on 150 semiconductors to which it gave 1 to 4 eV, HSE06 missed the measured gap by 0.3 eV on average, and was up to about 1 eV too narrow in ionic ones."}, "notes": ["HSE06's band edges were sought on its k-mesh, at points where the ground state's bands lie at or near their edges, and where its own levels pointed to a narrower gap. So a place that symmetry doesn't fix is usually taken from those bands, and is only rough.", "Coordinates of k are in the reciprocal axes of the conventional cell."], "structure": {"cell": {"a": 3.962, "b": 16.786, "c": 11.634}, "sites": [["La", "4a", 0, 0.1153, 0], ["La", "4a", 0, 0.1325, 0.3841], ["Mg", "4a", 0, 0.2045, 0.6759], ["Zn", "4a", 0, 0.4448, 0.2333], ["S", "4a", 0, 0.0493, 0.6332], ["S", "4a", 0, 0.2888, 0.0263], ["S", "4a", 0, 0.3123, 0.3279], ["S", "4a", 0, 0.3547, 0.687], ["S", "4a", 0, 0.4968, 0.9119]], "relaxed_in": "r²SCAN", "starting_structure": "a calculated one from the Alexandria database"}, "values": {"band_gap_eV": 2.02, "gap_type": "indirect", "valence_top_at": "Γ", "conduction_bottom_at": "zone-boundary point k = (0, 1, 0)", "least_direct_gap_eV": 2.24, "least_direct_gap_at": "near k = (0, 0.63, 0)", "band_gap_with_spin_orbit_eV": 2.0}, "ground_state": {"method": "r²SCAN", "program": "dft", "energy_above_hull_meV_per_atom": 15, "band_gap_eV": 1.57, "magnetic_order": "none"}, "notes_on_the_results": {"notes": ["The gap with spin–orbit coupling is HSE06's, less the 0.02 eV that the coupling takes from the gap in r²SCAN on this structure."]}, "run_times": {"this_property": ["HSE06 single point with band energies (18 atoms, 24 k-points, bands at 3 k-points): 33 s on 16 vCPUs (AMD EPYC).", "r²SCAN+SOC single point with band energies (18 atoms, 24 k-points, with a search for the band edges over many further k-points): 79 s on 16 vCPUs (AMD EPYC).", "Together these used 30 vCPU-minutes.", "Of these, the runs added for a study of the band edges with spin–orbit coupling (methods run: r²SCAN+SOC) used 21 vCPU-minutes.", "A calculation may also rest on runs that weren't added for it."]}}